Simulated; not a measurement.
{"formula": "Tl2Hg2PdBr8", "space_group": "C2/m", "property": "orbital make-up of the electronic states", "method": {"name": "r²SCAN+rVV10, with Löwdin's projections of the states", "program": "our DFT code", "known_error": "In our tests on 61 crystals, our DFT code and VASP agreed within 0.05 eV on a centre and 1 point on a share nine times in ten, but another choice of orbitals often changes a share by 10 to 60% of itself, and typically moves a centre by 0.1 eV, or by 0.3 for an early metal's d and 0.7 for a metal's p."}, "notes": ["Our DFT code projects the states on free atoms' orbitals, made orthogonal by Löwdin's method, and our own script averages over energy, so counts and shares are approximate.", "A shell's centre is the mean energy of the middle 80% of its filled states, over all its element's atoms, and its marks are the means around their 10% and 90% points. Its count includes its share of the bonds, so a formally empty shell has one too.", "Energies are from the valence-band top, and states are counted down to −12 eV, or −17 for Tl 6s, Tl 6p, Hg 5d and Br 4p. A shell may have gaps between its marks, so its centre is a mean and needn't be a level. Weight in a distant band can pull a mark far out, and the centre too.", "The shares of the highest filled and the lowest empty state are means over any states that are degenerate with them. Those within 0.3 eV can differ, since a flatter band nearby can outweigh that state.", "The rest of the states lies in shells that aren't named, such as most elements' outer s, or in no orbital, as between the atoms. Most metals' empty p shells aren't projected on, so their neighbours' counts and shares take in part of that weight.", "These states are calculated without spin–orbit coupling, which would split Br 4p, Hg 5d and Tl 6p.", "The remaining notes are on the crystal's structure and ground state.", "In our tests on compounds of Rh, Ir, Pd, Pt or Au with oxygen or a halogen, the gap in r²SCAN+rVV10 was typically 30 to 50% narrower than HSE06's, which may itself be too wide."], "caution": "The crystal's structure or ground state is in some doubt; see the notes after the results.", "values": {"filled_shells": {"Tl 6s": {"electrons_per_atom": 2.0, "centre_eV": -3.63, "lower_mark_eV": -5.0, "upper_mark_eV": -0.8}, "Tl 6p": {"electrons_per_atom": 0.8, "centre_eV": null, "lower_mark_eV": null, "upper_mark_eV": -0.9}, "Hg 5d": {"electrons_per_atom": 9.9, "centre_eV": -6.38, "lower_mark_eV": -7.1, "upper_mark_eV": -5.4}, "Pd 4d": {"electrons_per_atom": 8.9, "centre_eV": -1.55, "lower_mark_eV": -4.0, "upper_mark_eV": -0.1}, "Br 4p": {"electrons_per_atom": 5.4, "centre_eV": -2.23, "lower_mark_eV": -4.5, "upper_mark_eV": -0.7}}, "shares_within_0.3_eV_of_the_valence_band_top_percent": {"Pd 4d": 52, "Br 4p": 41, "Tl 6s": 3, "Tl 6p": 1, "Hg 5d": 1, "the rest": 3}, "shares_within_0.3_eV_of_the_conduction_band_bottom_percent": {"Br 4p": 49, "Pd 4d": 38, "Tl 6p": 1, "the rest": 11}, "shares_of_the_highest_filled_state_percent": {"Pd 4d": 47, "Br 4p": 41, "Tl 6s": 7, "Tl 6p": 1, "the rest": 3}, "shares_of_the_lowest_empty_state_percent": {"Br 4p": 47, "Pd 4d": 39, "Tl 6p": 1, "the rest": 13}}, "structure": {"cell": {"a": 11.739, "b": 7.005, "c": 9.933, "beta": 107.81}, "sites": [["Tl", "4i", 0.4005, 0, 0.1661], ["Hg", "4i", 0.1337, 0, 0.4009], ["Pd", "2a", 0, 0, 0], ["Br", "4i", 0.0873, 0, 0.6992], ["Br", "4i", 0.3536, 0, 0.5058], ["Br", "8j", 0.141, 0.2439, 0.1283]], "relaxed_in": "r²SCAN+rVV10", "starting_structure": "a calculated one, made by putting other elements into a structure from the Materials Project or the Crystallography Open Database and relaxing it with the learned potential PET-OMat"}, "ground_state": {"method": "r²SCAN+rVV10", "program": "our DFT code", "energy_above_hull_meV_per_atom": 0, "magnetic_order": "none"}, "notes_on_the_results": {"notes": ["Part of Tl 6p lies far down, among the s bands, which pull its lower mark down to −14.7 eV, and can pull its centre too, which comes out at −4.75 eV, so neither is given as a value.", "The remaining notes are on the crystal's structure and ground state.", "The crystal's strongest bonds, judged by their lengths, formed layers before its relaxation, and now form a three-dimensional network."]}, "run_times": {"this_property": ["Our DFT code, r²SCAN+rVV10 single point with density of states (13 atoms, 75 k-points, 600-point k-mesh for the density of states): 40 s on 16 vCPUs (Intel Xeon)."]}}